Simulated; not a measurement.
{"property": "capture of carriers at a defect's level", "host": "monoclinic ZrO₂", "formula": "ZrO2", "space_group": "P2_1/c", "defect": "Ni on a site of Zr", "symbol": "Ni_Zr", "level": "(+2/+1)", "method": "Every value is calculated by DFT, and not measured, in our plane-wave PAW DFT code. Each is under its method's name: the screened hybrid HSE06; DD-r²SCAN, which is r²SCAN with a share of 1/ε∞ = 0.206 of unscreened exact exchange; the middle-range hybrid HISS; or plain r²SCAN, whose gap is too narrow. The cell has 144 sites, on r²SCAN's lattice, with one mean-value k-point and smooth cutoffs centred on 510 eV (HSE06 and HISS) and 540 eV (DD-r²SCAN and r²SCAN). Each charge's start came from a search of many sites, shapes and spins in r²SCAN and HSE06. HSE06 relaxed those starts. To find two states that a downhill path joins, one charge's structure is then given the other charge and relaxed. Each method relaxed both states at those spins, and followed each along the line through the minima, with closed shells kept unpolarised. Lower electronic states were searched for at both minima's structures, and not at the other points. The points take a looser SCF tolerance than the default, which moved a test's energy by under 0.2 meV. Where the carrier leaves its orbital on the defect, the difference of the two curves is extended as a straight line. Levels have Kumagai and Oba's correction (Phys. Rev. B 89, 195205), and count from that method's own band edges. The ions beyond the cell are added, as a second vibration that a point charge displaces, to the relaxation energies, Huang–Rhys factors, light, barriers and cross-sections. Cross-sections follow Alkauskas, Yan and Van de Walle (Phys. Rev. B 90, 075202), on each method's anharmonic curves. All take HSE06's electron–phonon coupling with the bands within 26 meV of the edge, uncorrected for the cell's charge, and a point charge's Sommerfeld factor at HSE06's harmonic mean mass. That analysis is by our own code. There is no spin–orbit coupling, dispersion term, vibrational entropy or narrowing of the gap by vibrations.", "lab_check": {"result": "This kind missed most of the marks that were set before it was compared with measurements. Only its levels passed. The figures are HSE06's, mostly for Si, Ge and GaN, and no gate oxide or silicon nitride was checked.", "levels": "Passed in HSE06 and DD-r²SCAN, and missed in the other two. 55 of 57 were found, and missed by 0.13 eV on average (10% of the gap), and by up to 0.67. DD-r²SCAN's missed by 0.13, HISS's by 0.18 and r²SCAN's by 0.28. Differences within a host missed by 0.14 eV, which is 90% of their mean size, though those over 0.2 eV had the right sign in 93% of pairs. The only three in oxides (Ga₂O₃ and ZnO) were all about 0.4 eV too shallow (34 to 71% of their depth). HSE06's gaps of GaN and AlN are 8% too narrow, and the other hybrids' 5 to 16% too wide. Oxides' gaps may be further off.", "relaxation_energies": "Missed. 20 were too large by 0.17 eV on average (53% of the measured mean), as an offset and not a factor, and the other hybrids' were larger still. In GaN about 0.07 eV of that comes from how the measured ones are defined. Changes within a host were good to 28%, and those over 0.1 eV had the right sign in 96% of pairs. Ten phonon energies were 37% too low, largely as they leave out the ions beyond the cell.", "light": "Missed. All 16 energies were too low, by 0.45 eV on average (17%; DD-r²SCAN's missed by 12% and HISS's by 11%) and by up to 1.3 in ZnO, though changes over 0.2 eV within a host all had the right sign. Ten widths in GaN were within 11% on average, but their order was unreliable.", "cross_sections": "Missed badly. 30 of 44 got a value. The 16 that release under three times their relaxation energy were off by a median factor of 10, and by up to 10⁵. The other 14 were off by a median factor of about 6,000, and by up to 10¹⁰ or more, nearly all too low, as were all 7 at attractive centres.", "barriers": "Missed. The cross-sections' own had a value for only 11, which missed by 0.02 eV on average, or as much as their size. Of the 16 classical barriers on the curves, 8 were under 0.1 eV, and the rest were 0.12 to 2.3 eV. So a high barrier or a small cross-section here doesn't show that the real capture is slow."}, "known_error": "A random sample, of 69 levels of 25 defects, was repeated in HSE06 in a cell about twice as large, at one k-point. In gaps over 2 eV the levels moved by 0.3% of the gap on average, the relaxation energies by 1.5% of their mean and the barriers by 5% of theirs. In narrower gaps those were 1.3%, 7% and 27%, the last mostly in a few cases. Cross-sections typically moved under twofold, but at worst by over 10⁵ (in Ge). By the later, fuller set of those repeats, about one in nine distances between the minima, and one in seven Huang–Rhys factors, moved by 10% or more. Searching 26 crossings in all coordinates changed their barriers by about 20% of their mean, and lowered 5 by over 0.1 eV. In a small cell, VASP's HSE06 repeated 172 sums of the two relaxation energies to 0.3% of their mean in the wider gaps, and to 0.5% in the narrower. In one more it ended in another electronic state, and was 55% higher. A barrier that rests on an extended curve is rough. Searching 47 defects again, with three times the random moves, found a state that was over 0.1 eV lower at 5 of their 154 stable charges (3%), all in oxides.", "definitions": "Q is the mass-weighted distance along the straight line from the higher charge's minimum (x = 0) to the lower's (x = 1). A charge's relaxation energy is its energy at the other's structure above its own minimum. Its phonon energy is from the cell's curvature along Q about that minimum, and its Huang–Rhys factor counts the phonons in its relaxation. A barrier on the curves is the least classical energy at which the two states meet, with the carrier at its band's edge. Tunnelling or a crossing off the line can make a real activation energy far lower, and a repulsive centre's field adds to it. Marcus's is (released − λ)²/4λ, for the mean relaxation energy λ, where the two are within twofold. A capture is inverted if it releases more than the final charge's relaxation energy. Light's energies are vertical ones, between the level and that band's edge. They're given where they lie in the gap and both charges keep the carrier on the defect, and don't show that it glows. A width is at half height, for a Gaussian. It takes one vibration along the line for all those in the cell, and so is narrower than they would give wherever soft and stiff ones both take part. A cross-section is for direct capture by many phonons alone, into one final structure, and is the coefficient over √(3kT/m), with the density-of-states mass. It leaves out capture through excited or hydrogen-like states, other vibrations, Auger capture and light, so a real one can be far larger. The carrier is taken to be in its band, though many oxides trap holes by themselves. A host's atom between the sites, with an empty site beside it, has sometimes just swung aside by about 1 Å, with its bonds whole. A small v is a vacancy.", "notes_with_values_in_HSE06_unless_they_name_another_method": ["In this host HSE06 traps a hole with no defect, about 0.18 eV from its band's edge. So a defect binds one only by as much as its level is deeper than that.", "Some of these results are doubtful; see the notes after them."], "band_gap_eV": {"HSE06": 5.29, "DD-r²SCAN": 6.01, "HISS": 6.14, "r²SCAN": 4.15}, "level_above_valence_band_eV": {"HSE06": 0.27, "DD-r²SCAN": 0.67, "HISS": 0.78}, "distance_between_the_minima_u½Å": {"HSE06": 2.56, "DD-r²SCAN": 2.65, "HISS": 2.77}, "longest_move_of_an_atom_Å": {"HSE06": 0.16, "DD-r²SCAN": 0.17, "HISS": 0.18}, "part_of_each_relaxation_energy_from_ions_beyond_the_cell_eV": 0.27, "states": [{"charge": 2, "net_spin_μB": 2, "structure_in_HSE06": "One Ni lies 0.42 Å from a 7-fold site of Zr, with 6 O at 1.84 to 2.05 Å.", "relaxation_is_a_rough_one_from_an_extended_curve_in": "HSE06 and DD-r²SCAN", "relaxation_energy_eV": {"HSE06": 1.02, "DD-r²SCAN": 1.03, "HISS": 1.13}, "phonon_energy_meV": {"HSE06": 32, "DD-r²SCAN": 33, "HISS": 35}, "Huang_Rhys_factor": {"HSE06": 26.0, "DD-r²SCAN": 26.0, "HISS": 28.0}}, {"charge": 1, "net_spin_μB": 1, "structure_in_HSE06": "One Ni lies 0.40 Å from a 7-fold site of Zr, with 6 O at 1.84 to 2.05 Å.", "relaxation_energy_eV": {"HSE06": 1.25, "DD-r²SCAN": 1.33, "HISS": 1.44}, "phonon_energy_meV": {"HSE06": 37, "DD-r²SCAN": 37, "HISS": 37}, "Huang_Rhys_factor": {"HSE06": 30.0, "DD-r²SCAN": 32.0, "HISS": 35.0}}], "electron_capture": {"reaction": "Ni_Zr(+2) + e⁻ → Ni_Zr(+1)", "centre": "attractive", "energy_released_eV": {"HSE06": 5.02, "DD-r²SCAN": 5.34, "HISS": 5.36}, "barrier_rests_on_an_extended_curve_in": "HSE06, DD-r²SCAN and HISS", "barrier_on_the_curves_eV": {"HSE06": "over 2.5", "DD-r²SCAN": "over 2.5", "HISS": "over 2.5"}, "Marcus's_barrier_eV": {"HSE06": "over 2.5", "DD-r²SCAN": "over 2.5", "HISS": "over 2.5"}, "emitted_light_eV": {"HSE06": 3.78, "DD-r²SCAN": 4.01, "HISS": 3.91}, "its_width_at_0_K_eV": {"HSE06": 0.57, "DD-r²SCAN": 0.58, "HISS": 0.59}, "doubts_on_the_cross_section": "In HSE06 the capture releases over three times its relaxation energy, where one vibration gives far too little, and other routes usually take over. An attractive centre often captures much faster through its hydrogen-like states.", "direct_multiphonon_cross_section_at_300_K_cm²": {"HSE06": "under 1e-24", "DD-r²SCAN": "under 1e-24", "HISS": "under 1e-24"}, "in_HSE06": {"coupling_eV_per_u½Å": 0.01, "coupling_taken_at": "Ni_Zr(+2)", "Sommerfeld_factor_at_300_K": 19.0}}, "hole_capture": {"reaction": "Ni_Zr(+1) + h⁺ → Ni_Zr(+2)", "centre": "repulsive", "energy_released_eV": {"HSE06": 0.27, "DD-r²SCAN": 0.67, "HISS": 0.78}, "barrier_rests_on_an_extended_curve_in": "HSE06, DD-r²SCAN and HISS", "barrier_on_the_curves_eV": {"DD-r²SCAN": 0.04, "HISS": 0.06}, "Marcus's_barrier_eV": {"HSE06": 0.17, "DD-r²SCAN": 0.05, "HISS": 0.05}, "absorbed_light_that_frees_the_carrier_eV": {"HSE06": 1.51, "DD-r²SCAN": 2.0, "HISS": 2.22}, "direct_multiphonon_cross_section_at_300_K_cm²": {"HSE06": 1.9e-18, "DD-r²SCAN": 1.7e-16, "HISS": 5.6e-17}, "its_range_among_the_hybrids_in_decades": 2.0, "in_HSE06": {"coupling_eV_per_u½Å": 0.082, "coupling_taken_at": "Ni_Zr(+2)", "Sommerfeld_factor_at_300_K": 0.0033, "coefficient_at_300_K_cm³_per_s": 1.2e-11, "cross_section_cm²": {"150 K": 3.2e-20, "450 K": 1.4e-17}, "its_activation_energy_near_300_K_eV": 0.14}}, "agreement_between_methods": {"the_level_lies": {"in the gap's lower half": "HSE06, DD-r²SCAN and HISS"}, "the_lower_barrier_on_the_curves_is": {"the hole's": "HSE06, DD-r²SCAN and HISS"}, "the_electron's_capture_is": {"inverted": "HSE06, DD-r²SCAN and HISS"}, "the_hole's_capture_is": {"not inverted": "HSE06, DD-r²SCAN and HISS"}, "range_of_λ_among_the_hybrids_as_percent_of_its_mean": 13}, "atoms_in_HSE06": {"orbital_that_takes_the_carrier": "By Löwdin's projections at x = 0.5 and one k-point, which can make like atoms differ, it has 56% on O12 (mostly p), 8% on O13 (mostly p), 7% on O9 (mostly p) and 5% on O11 (mostly p), and 11% on the half of the atoms that is furthest from the defect.", "bonds_and_near_distances_that_change_most_Å_from_+2_to_+1": ["Zr1–O12 2.251 → 2.109", "O12–Zr2 2.266 → 2.134", "O12–Zr3 2.173 → 2.054", "Zr3–O14 2.087 → 2.179", "Zr3–O10 2.175 → 2.266", "O7–Zr1 2.040 → 2.128"], "columns": "atom | place at x = 0, in Å from the defect's middle | move to x = 1, in Å | moments at x = 0 and 1, in μB | Bader charges likewise", "nearest_atoms": ["Ni1 | 0.00 0.00 0.00 | 0.01 -0.02 0.00 | -0.03 -0.03 | 1.62 1.62", "O1 | -0.67 -0.79 -1.52 | 0.01 0.00 0.00 | 0.02 0.02 | -1.11 -1.11", "O2 | -1.60 0.92 -0.01 | 0.00 -0.02 0.01 | 0.03 0.04 | -1.14 -1.14", "O3 | 1.01 1.29 -0.90 | 0.01 -0.01 0.00 | -0.01 -0.01 | -1.20 -1.20", "O4 | -0.97 -1.38 0.95 | 0.01 -0.01 0.00 | 0.88 0.87 | -0.68 -0.68", "O5 | 1.46 -1.18 -0.49 | 0.02 -0.03 -0.01 | 0.02 0.02 | -1.23 -1.23", "O6 | 0.72 1.06 1.60 | 0.01 -0.01 -0.01 | 0.01 0.01 | -1.24 -1.24", "O7 | 1.30 -1.48 2.24 | 0.02 -0.02 -0.01 | 0.01 0.01 | -1.31 -1.32", "Zr1 | 2.18 -2.69 0.86 | 0.08 -0.10 -0.04 | 0.01 0.00 | 2.74 2.75", "O8 | 3.97 -1.70 1.08 | 0.02 0.01 0.02 | 0.02 0.00 | -1.32 -1.34", "O9 | 3.11 -3.61 2.57 | 0.00 0.03 0.07 | 0.05 0.00 | -1.31 -1.33", "O10 | 6.35 -6.51 1.97 | -0.03 0.02 0.01 | 0.00 0.00 | -1.39 -1.39", "O11 | 3.96 -6.83 1.08 | 0.02 -0.09 -0.01 | 0.04 0.00 | -1.32 -1.34", "O12 | 3.57 -4.25 0.02 | -0.08 -0.06 0.00 | 0.76 0.00 | -0.85 -1.34", "O13 | 3.91 -3.53 -2.53 | 0.02 0.01 -0.09 | 0.07 0.00 | -1.31 -1.34", "Zr2 | 2.69 -5.05 -1.91 | 0.03 0.06 0.06 | 0.00 0.00 | 2.74 2.74", "O14 | 6.80 -6.58 -0.66 | -0.04 0.03 0.01 | 0.00 0.00 | -1.38 -1.39", "Zr3 | 5.33 -5.49 0.34 | -0.14 0.07 -0.01 | 0.00 0.00 | 2.73 2.73"]}, "curves_in_HSE06": {"columns": "x | Q in u½Å | the cell's energy in eV above its own minimum, of Ni_Zr(+2) | of Ni_Zr(+1). Brackets mark a point that the curve leaves out, as one charge's electrons are changing their state there or before it, and a dash one that wasn't obtained.", "points": ["-1.74 | -4.45 | 2.599 | –", "-1.28 | -3.27 | 1.400 | –", "-0.84 | -2.16 | 0.604 | –", "-0.43 | -1.10 | 0.154 | (1.381)", "0.00 | 0.00 | 0.000 | 0.978", "0.25 | 0.64 | 0.049 | 0.559", "0.50 | 1.28 | 0.181 | 0.252", "0.75 | 1.92 | (0.341) | 0.064", "1.00 | 2.56 | (0.418) | 0.000", "1.37 | 3.51 | (0.570) | 0.147", "1.74 | 4.46 | (1.011) | 0.610", "2.12 | 5.41 | (1.784) | 1.412", "2.50 | 6.39 | – | 2.613"]}, "host_crystal": {"primitive_cell_Å": ["5.1534 0.0000 -0.0098", "0.0000 5.2249 0.0000", "-0.8617 0.0000 5.2606"], "supercell_matrix": [[-1, -2, -1], [1, -2, 1], [-2, 1, 1]], "nearest_image_Å": 12.5, "means_over_directions_in_r²SCAN": {"optical_permittivity": 4.86, "static_permittivity": 20.1, "mean_longitudinal_optical_phonon_meV": 87}, "masses_of_one_band_and_valley_in_HSE06": {"electron": {"density_of_states": 3.1, "harmonic_mean": 1.4}, "hole": {"density_of_states": 3.3, "harmonic_mean": 2.6}}}, "notes_on_the_results": {"notes_with_values_in_HSE06_unless_they_name_another_method": ["This Ni_Zr(+2) lies 0.16 eV above the lowest that was found at that charge, and so is metastable. The level between the two charges' lowest states is at 0.43 eV from the valence band's edge.", "The search for starts, in HSE06 or r²SCAN, met a state well under its own lowest Ni_Zr(+2), at this charge or another, in which the host had rearranged further or another defect had formed. That state wasn't taken as a start.", "The search for starts, in HSE06 or r²SCAN, met a state well under its own lowest Ni_Zr(+1), at this charge or another, in which the host had rearranged further or another defect had formed. That state wasn't taken as a start.", "At the other charge's structure Ni_Zr(+1) has a lower electronic state than the one whose values are given: by 0.08 eV in HISS (net spin 1 μB).", "In HISS the carrier changes its orbital on the defect between the minima. The curves keep to one orbital, so barriers beyond that change are less sure.", "In r²SCAN a carrier spread over the cell on relaxing, so there are no values.", "With no defect, this host traps two holes in HSE06 as an O–O bond, and this level is little deeper than that, if at all. "]}, "run_times": ["HSE06 relaxation and search for lower electronic states in our DFT code, 4 runs (144 atoms): 43 to 83 s each on one H100.", "HSE06 in our DFT code: both charges' relaxations, the points of both curves, and the searches for lower electronic states (144 atoms): 353 s on one H100.", "HSE06 relaxation of the perfect supercell, and band edges in the primitive cell, in our DFT code (144 atoms): 16 s on one H200.", "HSE06 electron–phonon couplings with the band edges in our DFT code (144 atoms): 109 s on one H100.", "DD-r²SCAN in our DFT code: both charges' relaxations, the points of both curves, and the searches for lower electronic states (144 atoms): 554 s on one H100.", "DD-r²SCAN relaxation of the perfect supercell, and band edges in the primitive cell, in our DFT code (144 atoms): 24 s on one H200.", "HISS in our DFT code: both charges' relaxations, the points of both curves, and the searches for lower electronic states (144 atoms): 572 s on one H100.", "HISS relaxation of the perfect supercell, and band edges in the primitive cell, in our DFT code (144 atoms): 33 s on one H200.", "r²SCAN in our DFT code: both charges' relaxations, the points of both curves, and the searches for lower electronic states (144 atoms): 978 s on 32 vCPUs (AMD EPYC 9755).", "r²SCAN relaxation of the perfect supercell, and band edges in the primitive cell, in our DFT code (144 atoms): 12 s on 32 vCPUs (AMD EPYC)."]}